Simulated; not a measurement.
{"formula": "K4Ni(N3)6·2H2O", "space_group": "P-1", "property": "band gap and magnetic moments under pressure", "method": {"name": "r²SCAN, from cells of slightly less and more volume with the shape and atoms relaxed, at 0 K", "program": "dft", "known_error": "In our tests of r²SCAN on nine mostly stiff crystals without moments, the gap's dE/d ln V was on average 1.0 eV from the measured one and its dE/dP 7 meV per GPa, though a soft crystal's error per GPa can be many times that, and those tests say nothing of a magnet's slopes."}, "notes": ["The remaining notes are on the crystal's structure and ground state.", "r²SCAN makes azides too stable beside N₂. So an azide can seem stable though the real one would release energy by giving off N₂.", "r²SCAN can choose the wrong magnetic order, or give one to a crystal that really has none."], "caution": "The crystal's structure or ground state is in some doubt; see the notes after the results.", "structure": {"cell": {"a": 6.457, "b": 11.038, "c": 11.203, "alpha": 79.82, "beta": 89.09, "gamma": 83.57}, "sites": [["K", "2i", 0.1618, 0.01, 0.364], ["K", "2i", 0.2167, 0.9886, 0.8694], ["K", "2i", 0.2304, 0.5929, 0.0684], ["K", "2i", 0.2631, 0.4138, 0.429], ["Ni", "2i", 0.265, 0.4954, 0.7473], ["O", "2i", 0.2312, 0.9965, 0.1182], ["O", "2i", 0.2632, 0.0014, 0.6088], ["N", "2i", 0.0078, 0.6916, 0.8217], ["N", "2i", 0.0125, 0.4032, 0.2105], ["N", "2i", 0.0297, 0.7833, 0.8547], ["N", "2i", 0.0306, 0.2995, 0.7217], ["N", "2i", 0.019, 0.7903, 0.22], ["N", "2i", 0.0463, 0.7855, 0.5313], ["N", "2i", 0.0791, 0.3922, 0.6627], ["N", "2i", 0.1687, 0.6993, 0.5556], ["N", "2i", 0.2452, 0.3793, 0.9217], ["N", "2i", 0.2921, 0.6103, 0.5797], ["N", "2i", 0.3462, 0.2828, 0.9469], ["N", "2i", 0.4489, 0.1872, 0.9726], ["N", "2i", 0.4496, 0.6071, 0.8297], ["N", "2i", 0.4581, 0.2032, 0.276], ["N", "2i", 0.464, 0.6174, 0.2868], ["N", "2i", 0.4795, 0.7138, 0.3161], ["N", "2i", 0.4942, 0.703, 0.7764], ["N", "2i", 0.4924, 0.8088, 0.3454], ["H", "2i", 0.3061, 0.0673, 0.0869], ["H", "2i", 0.3356, 0.073, 0.6141], ["H", "2i", 0.3293, 0.9228, 0.1218], ["H", "2i", 0.3612, 0.9285, 0.6376]], "relaxed_in": "r²SCAN", "starting_structure": "a calculated one from the Materials Cloud three-dimensional crystals database, as copied in the data set Massive Atomic Diversity"}, "values": {"gap_slope_with_pressure_meV_per_GPa": null, "gap_slope_with_log_volume_eV": null, "least_direct_gap_slope_with_log_volume_eV": null, "log_moment_slope_with_log_volume": null, "hydrostatic_bulk_modulus_GPa": null}, "ground_state": {"method": "r²SCAN", "program": "dft", "energy_above_hull_meV_per_atom": 188, "band_gap_eV": 2.37, "magnetic_order": "antiferromagnetic", "kind_of_order_is_decided_in_this_method": false}, "notes_on_the_results": {"notes": ["Under pressure the cell's shape doesn't follow smoothly, so the numbers that follow may be far off, and don't count as results. With 2% less and more volume (steps of 0.02 in ln V), and the shape and atoms relaxed, in the same magnetic order, the pressure changes by +1.62 and −0.55 GPa, which is a bulk modulus of 54.3 GPa. Each 1% of volume changes a by 0.46%, b by 0.75% and c by 0.38%, and the angles too. The r²SCAN gap changes by +21 meV when squeezed and by +41 meV when stretched. Those make no single slope. The squeezed side alone gives a dE/d ln V of −1.04 eV and the stretched side 2.07, and neither counts as a result. The least direct gap changes by +21 meV when squeezed and by +45 meV when stretched. Those make no single slope. The squeezed side alone gives a dE/d ln V of −1.05 eV and the stretched side 2.26, and neither counts as a result. The integral of the spin density's size, which is 0.08 μB per atom, changes by 0.00% when squeezed and by +0.08% when stretched, so d ln m/d ln V is 0.02.", "The remaining notes are on the crystal's structure and ground state.", "The magnetic order is undecided, since the lowest states are too close to rank with confidence.", "The gap depends on the order: in r²SCAN and on the same k-points, another state, with a net moment of 2.0 μB per formula unit, has a gap that is 0.05 eV narrower.", "Without a U, the gap in r²SCAN of a compound with moments on an open d shell can be several times too narrow."]}, "run_times": {"this_property": ["r²SCAN relaxation in a fixed cell, 11 runs (58 atoms, 54 k-points, spin-polarised): from 5.7 min (10 steps) to 22 min (11 steps) on 16 vCPUs, summing to 2.5 h.", "r²SCAN single point with band energies, 3 runs (58 atoms, 54 k-points, spin-polarised): from 79 s (bands at 37 k-points) to 3.5 min (bands at 51 k-points) on 16 vCPUs, summing to 7.8 min.", "Together these used 42 vCPU-hours."]}}